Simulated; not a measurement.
{"formula": "BaAl2Si2", "space_group": "Pnma", "property": "band gap", "method": {"name": "HSE06, without phonons or spin–orbit coupling", "program": "dft", "known_error": "In our tests HSE06 closed several narrow gaps, of up to 0.3 eV, and an optical one of 0.75 eV. A zero can also be false where the real crystal has a lower symmetry."}, "values": {"band_gap_eV": 0.0}, "structure": {"cell": {"a": 10.155, "b": 4.235, "c": 10.898}, "sites": [["Ba", "4c", 0.2477, 0.25, 0.1751], ["Al", "4c", 0.0408, 0.25, 0.8824], ["Al", "4c", 0.1005, 0.25, 0.4528], ["Si", "4c", 0.3539, 0.25, 0.4589], ["Si", "4c", 0.477, 0.25, 0.844]], "relaxed_in": "r²SCAN", "starting_structure": "a measured one from the Crystallography Open Database"}, "ground_state": {"method": "r²SCAN", "program": "dft", "energy_above_hull_meV_per_atom": 0, "band_gap_eV": 0.0, "magnetic_order": "none"}, "notes_on_the_results": {"notes": ["The valence and conduction bands overlap, by at least 0.09 eV."]}, "run_times": {"this_property": ["HSE06 single point with band energies (20 atoms, 32 k-points, bands at 3 k-points): 51 s on 32 vCPUs (AMD EPYC)."]}}